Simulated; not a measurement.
{"formula": "CoPdO2", "space_group": "R-3m", "property": "orbital make-up of the electronic states", "method": {"name": "r²SCAN+U (U = 2.3 eV on Co), with Löwdin's projections of the states", "program": "our DFT code", "known_error": "In our tests on eleven compounds of Cr to Ni, VASP's U, which acts on other orbitals than our DFT code's, gave the d states 1 to 9 points more of the valence edge, in one made the lowest empty state another band's, and moved the d states' centre up by up to 0.4 eV and the anion's p down by up to 0.6 in the five where those were compared, while another choice of orbitals often changes a share by 10 to 60% of itself."}, "notes": ["Our DFT code projects the states on free atoms' orbitals, made orthogonal by Löwdin's method, and our own script averages over energy, so counts and shares are approximate.", "A shell's centre is the mean energy of the middle 80% of its filled states, over all its element's atoms, and its marks are the means around their 10% and 90% points. Its count includes its share of the bonds, so a formally empty shell has one too.", "What a shell has below the lowest energy that is counted, as in the 2s bands of N, O and F, is left out, so its count can be short.", "Energies are from the Fermi level, and states are counted down to −12 eV. A shell may have gaps between its marks, so its centre is a mean and needn't be a level. Weight in a distant band can pull a mark far out, and the centre too.", "The U lowers the filled states of the shell that it acts on and raises the empty ones, so these figures depend on its size.", "Densities of states are of both spins, and are converged to about 5%, except beside narrow peaks and in dips. Those at the Fermi level are averaged over about 0.1 eV, so beside a steep edge they take in its tail.", "The rest of the states lies in shells that aren't named, such as most elements' outer s, or in no orbital, as between the atoms. Most metals' empty p shells aren't projected on, so their neighbours' counts and shares take in part of that weight."], "caution": "The crystal's structure or ground state is in some doubt; see the notes after the results.", "values": {"filled_shells": {"Co 3d": {"electrons_per_atom": 7.2, "centre_eV": -3.45, "lower_mark_eV": -6.9, "upper_mark_eV": -2.0}, "Pd 4d": {"electrons_per_atom": 8.9, "centre_eV": -2.77, "lower_mark_eV": -5.5, "upper_mark_eV": -1.2}, "O 2p": {"electrons_per_atom": 4.9, "centre_eV": -5.48, "lower_mark_eV": -7.9, "upper_mark_eV": -2.2}}, "states_at_the_fermi_level_per_eV_per_atom": 0.12, "mean_states_per_eV_per_atom_in_ranges_from_the_fermi_level": {"−1.5 to 0 eV": 0.35, "−0.3 to 0 eV": 0.1, "0 to 0.3 eV": 0.14, "0 to 1.5 eV": 0.22}, "shares_at_the_fermi_level_percent": {"Pd 4d": 66, "O 2p": 13, "Co 3d": 5, "the rest": 17}, "states_at_the_fermi_level_per_eV_per_atom_of_its_element": {"Co 3d": 0.023, "Pd 4d": 0.31, "O 2p": 0.03}}, "structure": {"cell": {"a": 2.829, "c": 17.763}, "sites": [["Co", "3a", 0, 0, 0], ["Pd", "3b", 0, 0, 0.5], ["O", "6c", 0, 0, 0.3877]], "relaxed_in": "r²SCAN+U (U = 2.3 eV on Co)", "starting_structure": "a calculated one from the Materials Project"}, "ground_state": {"method": "r²SCAN+U", "program": "our DFT code", "energy_above_hull_meV_per_atom": 0, "magnetic_order": "none"}, "notes_on_the_results": {"notes": ["Within 1.5 eV of the Fermi level the density of states, per eV and atom and averaged over about 0.1 eV, is highest (1.02) at the lower end of that range. Within 1.5 eV of the Fermi level it is lowest (0.009) at +0.95 eV.", "The remaining notes are on the crystal's structure and ground state.", "The crystal comes out as a metal with its U, which suits insulators: a U favours moments, and an order of charges or orbitals that would open a gap can be missed."]}, "run_times": {"this_property": ["Our DFT code, r²SCAN+U single point with density of states (4 atoms, 15×15×15 k-mesh, 27×27×27 k-mesh for the density of states): 24 s on 16 vCPUs (Intel Xeon)."]}}